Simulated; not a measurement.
{"formula": "Ru2Zn6Ge", "space_group": "C2/m", "property": "Mössbauer parameters", "of": {"nucleus": "99Ru"}, "method": {"name": "r²SCAN", "program": "dft", "known_error": "In our tests its isomer shifts missed 11 measured ones by 0.06 mm/s on average, of a range of 1.9."}, "notes": ["The parameters are for atoms at rest. Velocities are for the γ ray of 89.4 keV. The coupling is eQVzz, for the excited level's tabulated quadrupole moment Q of +231 mb (Stone, IAEA, INDC(NDS)-0833, 2021).", "The isomer shift is against Ru metal, from the density at the nucleus by a straight line that is fitted to the measured shifts of 11 sites. Four of those are complex ions, which we calculated in salts of our own choice. We haven't compared this nucleus's calculated couplings with measured ones.", "Where the asymmetry is near 1, the signs and Vzz's axis say little."], "values": {"sites": {"Ru": {"isomer_shift_mm_per_s": -0.65, "quadrupole_coupling_mm_per_s": 0.37, "Vzz_1e21_V_per_m2": 4.81, "asymmetry": 0.91, "Vzz_axis": "along b"}}}, "structure": {"cell": {"a": 12.128, "b": 3.743, "c": 5.847, "beta": 110.28}, "sites": [["Ru", "4i", 0.4529, 0, 0.7172], ["Zn", "4i", 0.1056, 0, 0.6449], ["Zn", "4i", 0.2293, 0, 0.3456], ["Zn", "4i", 0.3237, 0, -0.0006], ["Ge", "2a", 0, 0, 0]], "relaxed_in": "r²SCAN", "starting_structure": "a calculated one from the Alexandria database"}, "ground_state": {"method": "r²SCAN", "program": "dft", "energy_above_hull_meV_per_atom": 97, "magnetic_order": "none"}, "notes_on_the_results": {"notes": ["By Löwdin's projections, Ru's d orbitals hold 7.90 electrons, and dxy + dx²−y² − (dxz + dyz)/2 − dz² is +0.08, with z along the axis of Vzz. These counts move charge from anions to cations, so they compare only between sites with like neighbours, and to about 0.03 electron. A positive imbalance makes Vzz more positive, but uneven p orbitals, which aren't counted, often outweigh it."]}, "run_times": {"this_property": ["r²SCAN single point with electric field gradients, 2 runs (9 atoms): 27 s (1,620 k-points) and 33 s (3,430 k-points) on 16 vCPUs (AMD EPYC).", "r²SCAN single point (9 atoms, 784 k-points): 19 s on 16 vCPUs (AMD EPYC).", "Together these used 21 vCPU-minutes."]}}